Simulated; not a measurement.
{"formula": "CeAm4N5", "space_group": "R-3m", "property": "plasma frequency and Fermi velocity", "method": {"name": "r²SCAN", "program": "The DFT code and BoltzTraP2 26.3.1", "known_error": "In our tests on 28 metals, its plasma frequencies missed the measured ones by 13% in the median and were mostly too high, most of all in the magnets Fe and FeSn, at 1.7 and 2.6 times the measured."}, "notes": ["BoltzTraP2 interpolated the bands from 1344 irreducible k-points. The sums over the Fermi surface are at 300 K, without spin–orbit coupling. The plasma frequency is Drude's, unscreened. All electrons are taken to have one mean free path λ, which isn't calculated. Correlations that make electrons heavier are left out.", "In reality an actinide's 5f bands are much changed by spin–orbit coupling and by correlation, which are left out, so these figures are only a rough guide wherever those bands reach the Fermi level.", "These are the figures of the magnetic order that is given, and can change much with that order.", "Where Ce's 4f states lie at the Fermi level, their correlation can make the real velocity and plasma frequency far lower.", "The remaining notes are on the crystal's structure and ground state.", "Nearly all the compounds of Am from which the hull is built are copies of like elements' compounds, so a missing competing phase is likelier than usual.", "r²SCAN leaves the 4f electron of trivalent Ce at the Fermi level, which can make an insulator a metal. A partly filled 4f shell has several states in r²SCAN, and a calculation can end in one that is up to 0.1 eV per atom above the lowest.", "A partly filled 5f shell has several states in r²SCAN, and a calculation can end in one that is up to 0.1 eV per atom above the lowest, with another gap and another ranking of the magnetic orders. In our tests, r²SCAN's volumes for metals with moments on americium ran from 4 to 15% too large. In our tests against measurement, r²SCAN bound trivalent americium too weakly, by about 0.8 eV for each Am atom, and tetravalent by 0.4. So it can make americium divalent where it really isn't.", "The ground state's moments on americium are the spins alone, without the orbital moments that spin–orbit coupling brings. In trivalent americium, the usual kind, the orbital moment cancels the spin, so americium may really have no moment.", "DFT can miss strong correlation in the 5f bands of americium, so the real states at the Fermi level may be quite different.", "r²SCAN can give a metal moments that are too large, or that the real one lacks, and can choose the wrong order."], "caution": "Some of these results are doubtful; see the notes after them.", "values": {"plasma_frequency_eV": 1.65, "rms_fermi_velocity_1e5_m_per_s": 1.27, "resistivity_times_mean_free_path_1e-16_ohm_m2": 27.8, "lowest_plasma_frequency_eV": 0.03, "highest_plasma_frequency_eV": 2.02, "resistivity_times_mean_free_path_along_best_axis_1e-16_ohm_m2": 18.5, "resistivity_times_mean_free_path_along_worst_axis_1e-16_ohm_m2": null}, "structure": {"cell": {"a": 3.555, "c": 43.496}, "sites": [["Ce", "3a", 0, 0, 0], ["Am", "6c", 0, 0, 0.1996], ["Am", "6c", 0, 0, 0.4009], ["N", "3b", 0, 0, 0.5], ["N", "6c", 0, 0, 0.0993], ["N", "6c", 0, 0, 0.3022]], "relaxed_in": "r²SCAN", "starting_structure": "a guess, made by putting other elements into another crystal's structure, with its cell estimated from like compounds, by learned potentials and a fit to DFT's volumes"}, "ground_state": {"method": "r²SCAN", "program": "dft", "energy_above_hull_meV_per_atom": 0, "magnetic_order": "antiferromagnetic"}, "notes_on_the_results": {"notes": ["The plasma frequency is 2.02 eV in the ab plane and 0.03 along c, with a root mean square of 1.65. On their own k-mesh, these sums have 1.03 states per eV and atom at the Fermi level.", "The resistivity times λ is 18.5 × 10⁻¹⁶ Ω m² in the ab plane and 37000 along c, with a harmonic mean of 27.8. A product of over 999 isn't given as a value, since it is only rough, and the k-mesh's noise can make it far too low.", "A plasma frequency under 0.2 eV may be mostly the k-mesh's noise.", "The remaining notes are on the crystal's structure and ground state.", "Spin–orbit coupling takes the ground state's density of states at the Fermi level from 0.92 to 1.14 per eV per atom. So large a change may come from a sharp peak, and is then unreliable."]}, "run_times": {"this_property": ["r²SCAN single point with band energies, 13 runs (20 atoms, 361 k-points, spin-polarised): from 2.4 min (bands at 80 k-points) to 8.7 min (bands at 320 k-points) on 16 vCPUs, summing to 73 min.", "BoltzTraP2, band interpolation and Boltzmann transport, 5 runs (20 atoms, 40 bands): from 9 s (80 irreducible k-points) to 25 s (1,344 irreducible k-points) on 4 vCPUs (Intel Xeon), summing to 63 s.", "Together these used 20 vCPU-hours."]}}